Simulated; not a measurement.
{"formula": "SrCuInSe3", "space_group": "P2_1/m", "property": "Bader charges", "method": {"name": "r²SCAN+rVV10, with Bader's analysis of the density", "program": "our DFT code", "known_error": "In our tests on over 100 crystals, our DFT code's and VASP's mean charges of an element differed by 0.01 e in the median, and by about 0.3 e at most, in perchlorates, where our DFT code's match a calculation with all the electrons."}, "notes": ["Sites are numbered by element in the order of the structure's list, and are given only where an element's atoms differ by 0.05 e or more.", "A Bader charge is not an oxidation state: in a salt it's usually smaller, and in an alloy it also counts how the atoms share the space.", "Our own script averages the atoms' charges, and gives any maximum of the density on a bond between two like atoms of a non-metal or metalloid to those atoms.", "The remaining notes are on the crystal's structure and ground state.", "r²SCAN+rVV10 puts Cu's and Ag's filled d levels too high, so such a compound's gap is typically 0.6 to 1.1 eV too narrow, and can close."], "structure": {"cell": {"a": 8.383, "b": 4.06, "c": 8.783, "beta": 103.79}, "sites": [["Sr", "2e", 0.1845, 0.25, 0.2462], ["Cu", "2e", 0.065, 0.25, 0.574], ["In", "2e", 0.6677, 0.25, 0.153], ["Se", "2e", 0.1084, 0.25, 0.8641], ["Se", "2e", 0.5625, 0.25, 0.8388], ["Se", "2e", 0.7683, 0.25, 0.4693]], "relaxed_in": "r²SCAN+rVV10", "starting_structure": "a calculated one from the Open Quantum Materials Database"}, "values": {"mean_charges_e": {"Sr": 1.51, "Cu": 0.28, "In": 1.27, "Se": -1.02}, "charges_of_unlike_sites_e": {"Se1": -1.1, "Se2": -1.03, "Se3": -0.92}, "mean_basin_volumes_Å3": {"Sr": 19.3, "Cu": 13.4, "In": 16.5, "Se": 32.0}}, "ground_state": {"method": "r²SCAN+rVV10", "program": "our DFT code", "energy_above_hull_meV_per_atom": 44, "magnetic_order": "none"}, "run_times": {"this_property": ["Our DFT code, r²SCAN+rVV10 single point with Bader charges (12 atoms, 144 k-points): 16 s on 16 vCPUs (AMD EPYC)."]}}